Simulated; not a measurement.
{"property": "adsorption energy", "adsorbate": "GaMe", "adsorbate_name": "methylgallium", "adsorbate_formula": "CH3Ga", "surface": "α-cristobalite SiO₂(101) with 4.9 single silanols per nm²", "series": ["Adsorption of GaMe on the metals, nitrides and oxides that meet in selective deposition, changing the surface"], "definition": "The energy of the slab with one adsorbate, less those of the relaxed clean slab and the free adsorbate, so that a negative one means binding. It has no zero-point, thermal or spin–orbit term.", "method": "Plane-wave PAW DFT, with a dipole correction and Gaussian smearing of 0.01 eV, extrapolated to none. r²SCAN+rVV10 relaxed the slabs at a cutoff of 570 eV with the Γ point. rev-vdW-DF2, RPBE-D3, HSE06-D3 and ωB97M-V are self-consistent single points on those structures, at 510 eV (570 for ωB97M-V). D3 is the dftd3 library's, with zero damping for RPBE and Becke–Johnson damping for HSE06. The free adsorbate is in a box, at Γ. The DFT code's cutoffs are the middle of a smooth edge, and its single points have its search for lower electronic states. The slab's runs have no spin, and that with the adsorbate was tested for a magnetic state.", "slab": "The slab was cut from the bulk crystal, with two sheets of tetrahedra. Its lowest layers are held at the bulk's places, and their cut bonds are capped with H. Its top was annealed with the learned potential PET-MAD-S 1.6, and r²SCAN+rVV10 then chose among several forms. Its cell has 64 O, 32 Si and 16 H, and one adsorbate on one side, which is 0.61 per nm².", "search": "The learned potential PET-MAD with D3 proposed poses from 80 starts and 48 further moves, and a second search proposed other sites for a product. DFT took a few steps in 10 trials, and went on to relax 4. The search was for the whole molecule, and didn't look for its reactions, whose products may lie much lower. Starts were put in contact, so a barrier may lie between the gas and a structure here.", "known_errors": "Against 14 measured energies of small molecules on hydroxylated silica, r²SCAN+rVV10 failed our check. It missed them by 0.51 eV on average (95% of their mean), mostly binding too strongly, and changes between like cases by 0.30 eV (326%). The other methods' errors in the energies were 83% in rev-vdW-DF2, 78% in RPBE-D3, 101% in HSE06-D3 and 93% in ωB97M-V. All but one of those cases set a powder against the best site of a small patch of glass, which has deep hollows and strained Si. They leave out additions across a Si–O bond, by a rule made after the first results. On quartz, the one crystal, r²SCAN+rVV10's error was 5%. None of those adsorbates had Ga. In 76 adsorptions of molecules on silicon and, less often, its oxide and nitride, mostly weak ones, the mean differences from our values corrected to CCSD(T) were 8% (0.05 eV) for r²SCAN+rVV10, 10% for rev-vdW-DF2, 12% for ωB97M-V, 15% for RPBE-D3 and 17% for HSE06-D3. In 70 random cases, two searches that were at least as thorough as this one differed by over 0.05 eV in five (by up to 1.2 eV, or about 50%), and in a sixth only one of them found a minimum with the molecule whole. So a lower structure is missed in a few per cent or more. In 25 cases, 1.3 to 2 times the area moved the energy by 0.02 eV on average (1%), and 0.19 at most. In 27 cases on nine crystalline faces, a slab half as thick again moved it by 0.01 eV on average (1%) and 0.08 at most, but on rutile TiO₂(110) the thickness moved it by up to 0.3 eV (12%).", "adsorption_energy_eV": {"r²SCAN+rVV10": -0.75, "rev-vdW-DF2": -0.59, "RPBE-D3": -0.53, "HSE06-D3": -0.76, "ωB97M-V": -0.64}, "agreement": "The 5 functionals agree on the sign. They span 0.23 eV, or 31% of r²SCAN+rVV10's value.", "lower_product_from_another_start": {"about": "So in r²SCAN+rVV10 the whole adsorbate is at best metastable. The barrier to this wasn't calculated and may be high, and other products may lie lower.", "binding": "It is split into GaHO (with OH from the slab, with no bond to the surface) and CH3 (bonded to the surface's Si). Within the adsorbate 1 Ga–C bond opened. Within the slab 1 Si–O bond opened.", "energy_from_the_same_zero_eV": {"r²SCAN+rVV10": -1.11, "rev-vdW-DF2": -1.11, "RPBE-D3": -1.1, "HSE06-D3": -1.17, "ωB97M-V": -1.05}}, "in_r²SCAN+rVV10": {"geometry": {"about": "A bond here is a distance within 0.4 Å of the sum of two covalent radii, or 0.3 Å with H, and a partial one within about 0.7 Å.", "binding": "Its Ga is near enough to the surface's O for a long or partial bond.", "bonds_to_the_surface": {"adsorbate Ga (which had bonds to 1 C) to surface O (which had bonds to 1 H and 1 Si)": {"ang": [2.48], "bond_index_ICOBI": [0.21]}}, "height_of_its_lowest_Ga_over_the_outermost_O_ang": 1.19, "its_most_changed_bonds_free_and_adsorbed_ang": {"Ga–C": [[2.018, 2.027]], "C–H": [[1.095, 1.097], [1.095, 1.096], [1.095, 1.095]]}, "largest_move_in_the_slab_but_for_H_ang": {"O": 0.36}, "shortest_distance_to_its_periodic_images_ang": 10.23}, "parts_of_the_energy_eV": {"straining_the_slab": 0.17, "straining_the_adsorbate": 0.0, "joining_the_two_in_those_shapes": -0.92}, "rVV10's_term_within_the_whole_eV": -0.17, "bader_charges_e": {"net_on_the_adsorbate's_atoms": 0.1, "at_its_closest_bonds_before_and_after": {"adsorbate Ga (which had bonds to 1 C)": [0.51, 0.6], "surface O (which had bonds to 1 H and 1 Si)": [-1.45, -1.45]}}, "dipole_of_the_free_adsorbate_debye": 0.47, "shift_of_the_vacuum_level_on_adsorption_eV": 0.01, "vibrations": {"about": "Harmonic and unscaled. The slab is fixed. Modes against the surface are rough, and those under 100 cm⁻¹ aren't listed.", "free_per_cm": [3070, 3069, 2982, 1422, 1421, 1163, 492, 462, 461], "adsorbed_per_cm": [3073, 3058, 2976, 1450, 1444, 1183, 593, 579, 487, 181, 147], "change_of_zero_point_energy_on_adsorption_eV": 0.06}, "other_relaxed_structures": [{"binding": "Its Ga is near enough to the surface's O for a long or partial bond.", "closest_bonds": ["adsorbate Ga (which had bonds to 1 C) to surface O (which had bonds to 1 H and 1 Si), 2.44 Å"], "energy_from_the_same_zero_eV": -0.72}], "structure": {"about": "In Å, from the slab's nearest atom, with z along the outward normal.", "cell_ang": [[12.857, 0.0, 0.0], [-2.052, 12.692, 0.0], [0.0, 0.0, 25.0]], "adsorbate": ["Ga -2.15 1.59 1.14", "C -0.43 1.52 2.20", "H -0.40 2.35 2.93", "H -0.37 0.60 2.78", "H 0.49 1.58 1.60"], "nearest_atoms_of_the_slab": ["H 0.00 0.00 0.00", "H -0.22 3.50 0.53", "H -4.08 2.61 0.22", "O -1.04 3.50 0.02", "O -0.91 -0.06 -0.33", "O 2.35 0.20 -0.08", "O -4.67 3.13 -0.39", "H 2.75 -0.66 0.10", "O 1.40 1.82 -1.82", "O -3.98 1.11 -2.00", "Si 2.72 0.95 -1.48", "Si -0.94 4.18 -1.47", "Si -1.09 -0.69 -1.84"]}}, "orbital_levels_from_the_vacuum_eV": {"about": "A thin slab's edges differ from a thick crystal's, and may be those of either face. An empty level within 1.2 eV of the vacuum is left out.", "r²SCAN+rVV10": {"clean_slab_over_the_whole_zone": {"highest_filled": -8.31, "lowest_empty": -1.59}, "free_adsorbate": {"highest_filled": -4.88, "lowest_empty": -1.78}, "with_the_adsorbate_on_the_mesh": {"highest_filled": -4.86, "lowest_empty": -1.54, "shares_of_those_on_the_adsorbate": [0.76, 0.05]}}, "HSE06": {"clean_slab_over_the_whole_zone": {"highest_filled": -9.17, "lowest_empty": -1.4}, "free_adsorbate": {"highest_filled": -5.27, "lowest_empty": -1.64}, "with_the_adsorbate_on_the_mesh": {"highest_filled": -5.19, "lowest_empty": -1.33, "shares_of_those_on_the_adsorbate": [0.76, 0.05]}}}, "runs_below": "They are those on the slab with its adsorbate, and any that ran out of memory. The references' had like inputs, and are left out with their warnings. The first steps were stopped after six on purpose, which the DFT code can call a failure.", "run_times": ["search for poses with the learned potential PET-MAD-S 1.6.0 and D3 (117 atoms): 1,312 s on 16 vCPUs (AMD EPYC).", "r²SCAN+rVV10 first steps from several poses in the DFT code, 3 runs (117 atoms): 167 to 390 s each on 8 vCPUs (AMD EPYC).", "r²SCAN+rVV10 relaxation, 4 runs (117 atoms): 84 to 190 s each on 8 vCPUs (AMD EPYC, Intel Xeon).", "relaxations with a learned potential, and not DFT (117 atoms): 17 s on one shared H100.", "r²SCAN+rVV10 forces at displaced structures, for vibrations, in the DFT code (117 atoms): 1,021 s on 8 vCPUs (AMD EPYC).", "r²SCAN+rVV10 single point, 3 runs (117 atoms): 137 to 221 s each on 8 vCPUs (AMD EPYC).", "rev-vdW-DF2 and RPBE single points, 2 runs (117 atoms): 42 to 47 s each on 8 vCPUs (AMD EPYC).", "HSE06 single point, 2 runs (117 atoms): 21 s each on one H200.", "ωB97M-V single point, 2 runs (117 atoms): 26 s each on one H200."]}